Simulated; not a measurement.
{"formula": "MgPd3B", "space_group": "P4/mbm", "property": "orbital make-up of the electronic states", "method": {"name": "r²SCAN, with Löwdin's projections of the states", "program": "our DFT code", "known_error": "In our tests on 61 crystals, our DFT code and VASP agreed within 0.05 eV on a centre and 1 point on a share nine times in ten, but another choice of orbitals often changes a share by 10 to 60% of itself, and typically moves a centre by 0.1 eV, or by 0.3 for an early metal's d and 0.7 for a metal's p."}, "notes": ["Our DFT code projects the states on free atoms' orbitals, made orthogonal by Löwdin's method, and our own script averages over energy, so counts and shares are approximate.", "A shell's centre is the mean energy of the middle 80% of its filled states, over all its element's atoms, and its marks are the means around their 10% and 90% points. Its count includes its share of the bonds, so a formally empty shell has one too.", "Energies are from the Fermi level, and states are counted down to −12 eV, or −17 for B 2p. A shell may have gaps between its marks, so its centre is a mean and needn't be a level. Weight in a distant band can pull a mark far out, and the centre too.", "Densities of states are of both spins, and are converged to about 5%, except beside narrow peaks and in dips. Those at the Fermi level are averaged over about 0.1 eV, so beside a steep edge they take in its tail.", "The rest of the states lies in shells that aren't named, such as most elements' outer s, or in no orbital, as between the atoms. Most metals' empty p shells aren't projected on, so their neighbours' counts and shares take in part of that weight."], "values": {"filled_shells": {"Pd 4d": {"electrons_per_atom": 9.3, "centre_eV": -3.56, "lower_mark_eV": -5.7, "upper_mark_eV": -1.9}, "B 2p": {"electrons_per_atom": 2.5, "centre_eV": -4.81, "lower_mark_eV": -6.7, "upper_mark_eV": -1.1}}, "states_at_the_fermi_level_per_eV_per_atom": 0.37, "mean_states_per_eV_per_atom_in_ranges_from_the_fermi_level": {"−1.5 to 0 eV": 0.24, "−0.3 to 0 eV": 0.49, "0 to 0.3 eV": 0.34, "0 to 1.5 eV": 0.31}, "shares_at_the_fermi_level_percent": {"Pd 4d": 39, "B 2p": 24, "the rest": 36}, "states_at_the_fermi_level_per_eV_per_atom_of_its_element": {"Pd 4d": 0.24, "B 2p": 0.45}}, "structure": {"cell": {"a": 5.724, "c": 4.319}, "sites": [["Mg", "2c", 0, 0.5, 0.5], ["Pd", "2b", 0, 0, 0.5], ["Pd", "4g", 0.195, 0.695, 0], ["B", "2a", 0, 0, 0]], "relaxed_in": "r²SCAN", "starting_structure": "a calculated one from the Alexandria database"}, "ground_state": {"method": "r²SCAN", "program": "our DFT code", "energy_above_hull_meV_per_atom": 76, "magnetic_order": "none"}, "notes_on_the_results": {"notes": ["Within 1.5 eV of the Fermi level the density of states, per eV and atom and averaged over about 0.1 eV, is highest (0.72) at the lower end of that range. Within 1.5 eV of the Fermi level it is lowest (0.042) at −0.65 eV."]}, "run_times": {"this_property": ["Our DFT code, r²SCAN single point with density of states (10 atoms, 288 k-points, 2,160-point k-mesh for the density of states): 59 s on 16 vCPUs (Intel Xeon)."]}}